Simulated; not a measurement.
{"formula": "HfTiMn", "space_group": "Imma", "property": "magnetic ground state among collinear orders", "method": {"name": "r²SCAN", "program": "dft", "known_error": "On metals of V to Ni other than oxides and halides in our tests, it told rightly whether a magnet has a net moment or is an antiferromagnet in 82 of 96, made strong magnets' net moments 14% too large on average, and gave moments to 13 of 22 that have no magnetic order. Its competing phases and elements may have used any of our builds. Put on one zero, their energies agreed within 0.13 meV per atom in nine of ten, but about one magnetic run in fifty ended in another state."}, "notes": ["The moments are spins alone, and a site's is that within a sphere whose radius is about 0.4 of its atom's shortest bond.", "The values with spin–orbit coupling rest on a further run, with no atom moved and the spins started along c. All the others leave it out.", "Moments that are too large can reverse the polarisation's sign, as they do in iron.", "In our tests r²SCAN made most magnetic metals' net moments too large, a few by over half. A weak moment can be several times too large, and even a large one may not be real.", "r²SCAN's large moments on Mn made several metals' volumes over 5% too large in our tests."], "caution": "Some of these results are doubtful; see the notes after them.", "structure": {"cell": {"a": 5.342, "b": 5.321, "c": 7.434}, "sites": [["Hf", "4e", 0, 0.25, 0.6219], ["Ti", "4a", 0, 0, 0], ["Mn", "4c", 0.25, 0.25, 0.25]], "relaxed_in": "r²SCAN", "starting_structure": "a calculated one from the Alexandria database"}, "values": {"magnetic_order": "ferrimagnetic", "kind_of_order_is_decided_in_this_method": true, "net_moment_μB_per_formula_unit": 1.02, "magnetisation_T": 0.22, "site_moments_μB": {"Hf": -0.62, "Ti": -0.76, "Mn": 3.13}, "spin_polarisation_at_fermi_level_percent": -41, "with_spin_orbit": {"sizes_of_spin_moments_μB": {"Hf": 0.61, "Ti": 0.76, "Mn": 3.12}, "net_spin_moment_μB_per_formula_unit": 1.02}, "without_it_on_the_same_k_points": {"sizes_of_spin_moments_μB": {"Hf": 0.62, "Ti": 0.76, "Mn": 3.12}, "net_spin_moment_μB_per_formula_unit": 1.0}, "list_of_orders": [{"order": "parallel spins on Mn with Hf and Ti opposed", "energy_meV_per_magnetic_atom": 0}, {"order": "spins opposed in none of the Mn–Mn pairs at 2.67 Å, 1/4 at 4.57 Å and half at 5.32 Å", "energy_meV_per_magnetic_atom": 69}, {"order": "spins opposed in all of the Mn–Mn pairs at 2.67 Å, half at 4.57 Å and all at 5.32 Å", "energy_meV_per_magnetic_atom": 72}, {"order": "spins opposed in all of the Mn–Mn pairs at 2.67 Å, all at 4.57 Å and none at 5.32 Å", "energy_meV_per_magnetic_atom": 73}]}, "ground_state": {"method": "r²SCAN", "program": "dft", "energy_above_hull_meV_per_atom": 33}, "notes_on_the_results": {"notes": ["By their coarse meshes of k-points, the list's energies can be several meV off.", "The polarisation is averaged over about 0.1 eV, and is negative since it favours the minority spin.", "This is the lowest state found from 11 collinear starts. The list's distances and energies, per Mn, are from rougher runs with fewer k-points, on the structure relaxed from parallel spins. With the two compared states relaxed and with the full k-points, the best other state whose large spins aren't parallel (spins opposed in all of the pairs at 2.67 Å, all at 4.57 Å and none at 5.32 Å) lies 44 meV per Mn higher. The list leaves out further states, from +97 up.", "The best other state, which lay at +73 meV per Mn in the rougher runs, has relaxed into a structure that differs from the ground state's by a strain of up to 2.8% and shifts of up to 0.03 Å. A start with parallel spins that is relaxed from there reaches no clearly lower form."]}}